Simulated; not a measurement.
{"formula": "LiSr3IrO6", "space_group": "C2/c", "property": "surface energy and band edges", "of": {"face": "(1 1 0)", "terminations": ["O, with LiSr at 0.22 Å beneath it as cut", "Sr, with O at 0.22 Å beneath it as cut"]}, "method": {"name": "r²SCAN on a slab, with HSE06 for the band edges that are marked so", "program": "dft", "known_error": "Magnets with a gap are untested, and on ten faces of other crystals ionisation energies were on average 0.8 eV too low in r²SCAN and 0.4 eV off in HSE06, and up to 1.7 and 1.1 too low."}, "notes": ["The slab was started in the crystal's magnetic order, and no other was tried at the face.", "The band edges given are the crystal's own.", "The surface stress is rough: in our test on one face of a metal, it went from 0.8 to 1.9 N/m with the mesh and the thickness.", "The moments are sizes, for each element's outermost atoms, however deep those lie. Each is within a sphere whose radius is about 0.4 of its atom's shortest bond, so a change in that bond at the face changes the value by that alone.", "The cut breaks 22.3 Sr–O (2.51 to 2.77 Å), 4.5 Li–O (2.22 to 2.38 Å) and 2.2 Ir–O (2.00 Å) bonds per nm², for the two new faces together.", "The slab's two sides differ, so its energy and stress are their means, and any pair of numbers is in the order of the terminations.", "The slab's atoms weren't shaken in DFT, so any distortion that orders the orbitals at the face may have been missed. In our tests with a U on six faces whose ions have a choice of orbitals, shaking lowered two surface energies, by 12 and 23%.", "The slab is bare and stoichiometric. A learned potential (PET-OMat) chose its cut and starting positions, from which r²SCAN relaxed it, with its middle held. A reconstruction may have been missed.", "The values leave out spin–orbit coupling.", "The remaining notes are on the crystal's structure and ground state.", "The magnetic orders were compared without spin–orbit coupling, which is strong on Ir, and can change which is lowest.", "r²SCAN can choose the wrong magnetic order, or give one to a crystal that really has none."], "caution": "Some of these results are doubtful; see the notes after them.", "values": {"mean_surface_energy_J_per_m2": 1.2, "ionisation_energy_eV": [3.81, 2.6], "electron_affinity_eV": [3.44, 2.23], "ionisation_energy_hse06_eV": [4.93, 3.05], "electron_affinity_hse06_eV": [3.34, 1.47], "work_function_eV": [3.67, 2.46], "mean_tensile_surface_stress_averaged_over_directions_N_per_m": 0.4, "outer_atoms_move_out_from_slab_middle_A": [{"O": -0.07}, {"Sr": -0.18}], "moment_within_spheres_of_topmost_atoms_μB": [{"Ir": 0.82}, {"Ir": 0.71}], "their_moment_within_spheres_in_the_crystal_μB": [{"Ir": 0.8}, {"Ir": 0.8}]}, "structure": {"cell": {"a": 9.163, "b": 9.646, "c": 6.757, "beta": 92.5}, "sites": [["Li", "4e", 0, 0.7391, 0.25], ["Sr", "4e", 0, 0.3924, 0.25], ["Sr", "8f", 0.1842, 0.0713, 0.3934], ["Ir", "4c", 0.25, 0.25, 0], ["O", "8f", 0.0721, 0.1524, 0.0553], ["O", "8f", 0.1297, 0.4138, 0.9137], ["O", "8f", 0.2264, 0.1843, 0.7184]], "relaxed_in": "r²SCAN", "starting_structure": "a calculated one from the Materials Project", "slab": {"atoms": 132, "thickness_A": 19.9, "surface_cell": {"a": 6.76, "b": 13.3, "gamma": 91.7}}}, "ground_state": {"method": "r²SCAN", "program": "dft", "energy_above_hull_meV_per_atom": 0, "magnetic_order": "antiferromagnetic"}, "notes_on_the_results": {"notes": ["The slab has next to no gap. That may be because its faces have states of their own or charge passes between them, but also because its d or f electrons have filled other orbitals than in the crystal, so all its values are doubtful.", "HSE06 was run on a mesh that is coarse for a slab with no gap, so its band edges are less sure.", "HSE06 changes the step in potential across the face by 0.4 eV, far more than usual, so its band edges are less sure.", "The remaining notes are on the crystal's structure and ground state.", "The crystal's relaxation began in space group R-3c with 22 atoms in the primitive cell, and didn't keep that symmetry.", "Against the structure on which the magnetic orders were first compared, the lowest one's relaxation strains the crystal by up to 1.3% and shifts atoms by up to 0.11 Å.", "The ground state's band edges weren't searched for again with spin–orbit coupling, so its gap with that may be too wide.", "Without a U, the gap in r²SCAN of a compound with moments on an open d shell can be several times too narrow.", "By the formula's charges, its Ir has four 5d electrons, and in an octahedron spin–orbit coupling usually leaves such an ion with no moment (J = 0). So the real crystal may well have no moments on Ir, and no order of them. In our tests K₂OsBr₆ and Ba₂YIrO₆ kept their moments even with the coupling, though both are really non-magnetic (Warzanowski et al., doi:10.1103/PhysRevB.108.125120, 2023; and Hammerath et al., arXiv:1707.06027, 2017)."]}, "run_times": {"this_property": ["The learned potential PET-OMat, first guess at the structure, which DFT may not use (44 atoms): 9 s on 4 vCPUs (Intel Xeon).", "The learned potential PET-OMat, screening and relaxations of candidate slabs, 5 runs: from 2.5 min (at most 96 atoms, 1 face) to 16 min (at most 200 atoms, 9 faces) on 16 vCPUs (AMD EPYC), summing to 32 min.", "r²SCAN relaxation in a fixed cell, 8 runs (spin-polarised, cell with vacuum): from 4.3 min (132 atoms, 12 k-points, 4 steps) to 19 min (132 atoms, 18 k-points, 7 steps) on 16 vCPUs (AMD EPYC), summing to 74 min.", "r²SCAN single point, 16 runs (spin-polarised): from 30 s (44 atoms, 90 k-points) to 20 min (132 atoms, 36 k-points, cell with vacuum) on 16 vCPUs (AMD EPYC), summing to 88 min.", "r²SCAN single point, 2 runs (132 atoms, 40 k-points, spin-polarised, cell with vacuum): 8.9 to 20 min each on 32 vCPUs (AMD EPYC).", "r²SCAN single point with band energies, 3 runs (spin-polarised): from 16 s (44 atoms, 16 k-points, bands at 1 k-point) to 9.8 min (132 atoms, 20 k-points, bands at 17 k-points, cell with vacuum) on 16 vCPUs (AMD EPYC), summing to 10 min.", "r²SCAN single point with band energies (132 atoms, 40 k-points, bands at 17 k-points, spin-polarised, cell with vacuum): 20 min on 32 vCPUs (AMD EPYC).", "HSE06 single point with band energies (44 atoms, 16 k-points, bands at 3 k-points, spin-polarised): 63 s on 32 vCPUs (AMD EPYC).", "HSE06 single point (88 atoms, 6 k-points, spin-polarised, cell with vacuum): 15 min on 16 vCPUs (Intel Xeon).", "HSE06 single point, 2 runs (88 atoms, spin-polarised, cell with vacuum): 10 min (6 k-points) and 13 min (9 k-points) on 32 vCPUs (AMD EPYC).", "Together these used 98 vCPU-hours.", "These runs were for 3 cuts of its faces together."]}}